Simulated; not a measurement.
{"formula": "Gd2MoO6", "space_group": "I4_1/acd", "property": "effective masses", "method": {"name": "r²SCAN without spin–orbit coupling or phonons, as the bare bands' conductivity masses, averaged over each edge's carriers at 300 K", "program": "The DFT code and BoltzTraP2 26.3.1", "known_error": "We have no test on magnets or on bands as narrow as its electrons', whose masses depend strongly on the functional, and whose real carriers often hop as small polarons."}, "notes": ["A carrier's mass is the harmonic mean over directions.", "The distance to the next band is the least at one k-point, among the states within 0.1 eV of the edge.", "Spin–orbit coupling on its heavy atoms can change the masses markedly.", "The moments are held in their order, which a real crystal may have lost at 300 K. Another order, even of nearly the same energy, can halve or double a heavy mass.", "Values are capped at 50 mₑ. A heavier mass is only rough, and the interpolation's noise can make it far too light.", "Coordinates of k are in the reciprocal axes of the conventional cell.", "The remaining notes are on the crystal's structure and ground state.", "The gap in r²SCAN is typically 20 to 30% too narrow, by our tests.", "r²SCAN can choose the wrong magnetic order, or give one to a crystal that really has none."], "structure": {"origin_choice": 2, "cell": {"a": 5.548, "c": 31.24}, "sites": [["Gd", "16d", 0, 0.25, 0.0373], ["Mo", "8a", 0, 0.25, 0.375], ["O", "16e", 0.2427, 0, 0.25], ["O", "32g", 0.1722, 0.0741, 0.8382]], "relaxed_in": "r²SCAN", "starting_structure": "a guess, made by putting other elements into another crystal's structure, and relaxing or resizing it with learned potentials"}, "values": {"electron_mass_mₑ": 3.7, "electron_masses_by_direction_mₑ": {"in the ab plane": 2.5, "along c": "over 50"}, "electron_density_of_states_mass_mₑ": 4.8, "effective_density_of_conduction_states_at_300_K_per_cm3": 2.7e+20, "conduction_bottom_at": "Γ", "distance_to_the_next_conduction_band_of_its_spin_eV": 0.0, "hole_mass_mₑ": 2.4, "hole_masses_by_direction_mₑ": {"in the ab plane": 1.6, "along c": "over 50"}, "hole_density_of_states_mass_mₑ": 11, "effective_density_of_valence_states_at_300_K_per_cm3": 8.7e+20, "valence_top_at": "zone-boundary point k = (0.5, 0, 0.5)", "distance_to_the_next_valence_band_of_its_spin_eV": 0.0}, "ground_state": {"method": "r²SCAN", "program": "dft", "energy_above_hull_meV_per_atom": 9, "magnetic_order": "antiferromagnetic"}, "notes_on_the_results": {"notes": ["Electrons, whose edge lies at Γ: 2.53 mₑ in the ab plane and 70 along c, with a harmonic mean of 3.73. Their density-of-states mass, with all bands and valleys, is 4.82 mₑ. At the edge's own wavevector, the next band of its spin lies 0.02 eV higher. Among the states within 0.1 eV of the edge, that vertical distance falls to zero.", "Holes, whose edge lies at the zone-boundary point k = (0.5, 0, 0.5): 1.58 mₑ in the ab plane and 1000 along c, with a harmonic mean of 2.37. Their density-of-states mass, with all bands and valleys, is 10.6 mₑ. Two bands of one spin meet at the edge.", "The remaining notes are on the crystal's structure and ground state.", "The crystal lies 9 meV per atom above another structure of this formula, one from the Materials Project in space group C2/c."]}, "run_times": {"this_property": ["r²SCAN single point with band energies, 8 runs (36 atoms, 100 k-points, spin-polarised): from 49 s (bands at 2 k-points) to 4.8 min (bands at 160 k-points) on 16 vCPUs (AMD EPYC), summing to 27 min.", "BoltzTraP2, band interpolation and Boltzmann transport (36 atoms, 36 bands, 279 irreducible k-points): 6 s on 4 vCPUs (AMD EPYC).", "Together these used 7.3 vCPU-hours."]}}